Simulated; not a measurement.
{"formula": "Ta4Nb2Si3C3", "space_group": "C2/c", "property": "orbital make-up of the electronic states", "method": {"name": "r²SCAN, with Löwdin's projections of the states", "program": "our DFT code", "known_error": "In our tests on 61 crystals, our DFT code and VASP agreed within 0.05 eV on a centre and 1 point on a share nine times in ten, but another choice of orbitals often changes a share by 10 to 60% of itself, and typically moves a centre by 0.1 eV, or by 0.3 for an early metal's d and 0.7 for a metal's p."}, "notes": ["Our DFT code projects the states on free atoms' orbitals, made orthogonal by Löwdin's method, and our own script averages over energy, so counts and shares are approximate.", "A shell's centre is the mean energy of the middle 80% of its filled states, over all its element's atoms, and its marks are the means around their 10% and 90% points. Its count includes its share of the bonds, so a formally empty shell has one too.", "Energies are from the Fermi level, and states are counted down to −17 eV. A shell may have gaps between its marks, so its centre is a mean and needn't be a level. Weight in a distant band can pull a mark far out, and the centre too.", "Densities of states are of both spins, and are converged to about 5%, except beside narrow peaks and in dips. Those at the Fermi level are averaged over about 0.1 eV, so beside a steep edge they take in its tail.", "The rest of the states lies in shells that aren't named, such as most elements' outer s, or in no orbital, as between the atoms. Most metals' empty p shells aren't projected on, so their neighbours' counts and shares take in part of that weight.", "These states are calculated without spin–orbit coupling, which would split Ta 5d."], "values": {"filled_shells": {"Ta 5d": {"electrons_per_atom": 4.0, "centre_eV": -3.77, "lower_mark_eV": null, "upper_mark_eV": -0.8}, "Nb 4d": {"electrons_per_atom": 4.2, "centre_eV": -3.54, "lower_mark_eV": null, "upper_mark_eV": -0.7}, "Si 3p": {"electrons_per_atom": 2.8, "centre_eV": -3.54, "lower_mark_eV": -7.1, "upper_mark_eV": -1.1}, "C 2p": {"electrons_per_atom": 3.2, "centre_eV": -4.98, "lower_mark_eV": -6.6, "upper_mark_eV": -3.3}}, "states_at_the_fermi_level_per_eV_per_atom": 0.31, "mean_states_per_eV_per_atom_in_ranges_from_the_fermi_level": {"−1.5 to 0 eV": 0.37, "−0.3 to 0 eV": 0.32, "0 to 0.3 eV": 0.31, "0 to 1.5 eV": 0.4}, "shares_at_the_fermi_level_percent": {"Ta 5d": 43, "Nb 4d": 25, "Si 3p": 19, "C 2p": 7, "the rest": 6}, "states_at_the_fermi_level_per_eV_per_atom_of_its_element": {"Ta 5d": 0.39, "Nb 4d": 0.46, "Si 3p": 0.23, "C 2p": 0.09}}, "structure": {"cell": {"a": 9.656, "b": 5.577, "c": 12.702, "beta": 104.68}, "sites": [["Ta", "8f", 0.1155, 0.0851, 0.0965], ["Ta", "8f", 0.2187, 0.0826, 0.4035], ["Nb", "8f", 0.0498, 0.4174, 0.9019], ["Si", "4e", 0, 0.9184, 0.25], ["Si", "8f", 0.1676, 0.4158, 0.2502], ["C", "4c", 0.25, 0.25, 0], ["C", "8f", 0.0846, 0.2463, 0.5]], "relaxed_in": "r²SCAN", "starting_structure": "a calculated one from the Open Quantum Materials Database"}, "ground_state": {"method": "r²SCAN", "program": "our DFT code", "energy_above_hull_meV_per_atom": 83, "magnetic_order": "none"}, "notes_on_the_results": {"notes": ["Part of Ta 5d lies far down, among the s bands, which pull its lower mark down to −8.8 eV, so that isn't given as a value.", "Part of Nb 4d lies far down, among the s bands, which pull its lower mark down to −8.4 eV, so that isn't given as a value.", "Within 1.5 eV of the Fermi level the density of states, per eV and atom and averaged over about 0.1 eV, is highest (0.59) at the upper end of that range. Within 1.5 eV of the Fermi level it is lowest (0.28) at the lower end of that range."]}, "run_times": {"this_property": ["Our DFT code, r²SCAN single point with density of states (24 atoms, 8×8×8 k-mesh, 14×14×14 k-mesh for the density of states): 19 min on 16 vCPUs (Intel Xeon)."]}}